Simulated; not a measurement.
{"material": "amorphous Al₆₈Ba₃₂ oxide", "nominal_atomic_percent": {"Al": 29.06, "Ba": 13.68, "O": 57.26}, "how_its_cells_were_made": "The learned potential PET-MAD-S 1.6 cooled 6 melts of about 102 atoms (starting temperature 3700 to 4300 K) at 82 to 95 K/ps, with its pressure corrected to DFT's, to 45% of their starting temperature, and then to 300 K in a few ps. VASP, in r²SCAN+rVV10 without spin, then relaxed each glass's atoms and volume at 0 K. Springs kept the hot anions from pairing. So fast a quench leaves more disorder than a real glass has, and the composition may really crystallise or unmix.", "cells": 6, "density": {"method": "The volume that VASP's r²SCAN+rVV10 gave after the learned potential's quench.", "known_error": "It was 4% from the measured density (root mean square) in 45 oxide glasses and dense films.", "g_per_cm3": 3.95}, "thermal_conductivity": {"method": "Calculated by the harmonic theory of Allen and Feldman, in r²SCAN+rVV10 without spin, by our plane-wave PAW DFT code. That relaxed each cell's atoms again at its volume, to 0.003 eV/Å, and found its force constants by perturbation theory, at 500 eV and Γ. They were interpolated to 4×4×4 wavevectors, with the long-ranged forces of the Born charges. A mode's diffusivity sums its couplings to the others by the heat flux, and we gave that sum's delta function a Gaussian's standard deviation of 1.2 meV, which is four spacings of the lower half of the modes. The modes have Bose–Einstein statistics, and the structure is frozen at every temperature. Anharmonicity, the long free paths of sound waves, any electrons' heat and a film's interfaces are left out.", "known_error": "It usually reads low, and it failed its check on films. For about 55 bulk oxide glasses at room temperature, it gave a median 0.8 of the measured value, and 0.65 to 1.1 for eight in ten. About a quarter of those were measured as diffusivities, which we multiplied by our own heat capacities. For 19 oxide and nitride films the median was 0.8 too, but that range was 0.5 to 1.6, and it predicted the changes between one laboratory's films no better than assuming none. In–Zn and In–Ga–Zn oxides read 0.45 to 0.75, and no oxide of Hf or Zr could be checked. Other temperatures are nearly unchecked, and the cold values can be much lower still, as Si₃N₄'s was at 100 K.", "numerical_tests": "In tests on three to fourteen oxide cells each, other k-points, a higher cutoff or HSE06 moved the value at 300 K by under 2%. Twice the atoms moved Al₂O₃'s by 2%, and SiO₂'s by −1 ± 8%. VASP's force constants, with our own sum, agreed within 3% in two cells.", "cautions": ["Some of these results are doubtful; see the notes after them."], "at_300_k_w_per_m_k": 0.711, "its_standard_error_over_the_cells": 0.01, "by_cell_at_300_k_w_per_m_k": {"1": 0.745, "2": 0.7, "3": 0.712, "4": 0.709, "5": 0.669, "6": 0.729}, "thermal_diffusivity_at_300_k_mm2_per_s": 0.365, "by_temperature_w_per_m_k": {"100 K": 0.35, "150 K": 0.489, "200 K": 0.588, "250 K": 0.659, "300 K": 0.711, "400 K": 0.777, "500 K": 0.815, "600 K": 0.839}, "notes_on_the_results": {"cautions": ["In cell 1, some interpolated modes away from Γ are imaginary, and are left out."]}}, "minimum_thermal_conductivity": {"method": "Cahill and Pohl's formula, for comparison, with the speeds of sound from Voigt's averages of VASP's r²SCAN+rVV10 elastic constants. For those a learned potential proposed how the ions follow a strain.", "known_error": "For about 75 oxides and nitrides, the value at 300 K was a median 1.0 times the measured one, and 0.7 to 1.6 for eight in ten. Such cells' Young's moduli average about a fifth under the measured ones, so the speeds are probably a tenth low.", "longitudinal_and_transverse_speeds_km_per_s": [4.88, 2.63], "at_300_k_w_per_m_k": 0.84, "at_high_temperature_w_per_m_k": 0.92}, "thermodynamics": {"method": "Our harmonic sums over the same r²SCAN+rVV10 modes of our DFT code, at constant volume.", "known_error": "They weren't checked against measurements. They leave out anharmonicity, expansion, the glass transition and the configurational entropy.", "heat_capacity_j_per_g_k": {"100 K": 0.21, "150 K": 0.305, "200 K": 0.382, "250 K": 0.444, "300 K": 0.493, "400 K": 0.56, "500 K": 0.6, "600 K": 0.626}, "vibrational_entropy_at_300_k_j_per_k_and_mole_of_atoms": 19.4, "zero_point_energy_mev_per_atom": 77.1}, "vibrations": {"method": "Our sums over the same harmonic r²SCAN+rVV10 modes and Allen–Feldman diffusivities of our DFT code, with the cells pooled. A participation ratio is 1 where all atoms share a mode's energy equally.", "known_error": "They weren't checked against measurements. In four cells of various glasses, VASP's wavenumbers agreed within about 5 cm⁻¹ (root mean square). So small a cell describes the lowest band poorly, and overstates a localised mode's participation ratio.", "columns": ["per cent of the modes", "their mean diffusivity in mm²/s", "per cent of the conductivity at 300 K", "their mean participation ratio at Γ", "per cent of the infrared intensity at Γ, by the Born charges of every cell"], "by_wavenumber_per_cm": {"0 to 100": [12.2, 0.449, 21.0, 0.14, 2.0], "100 to 200": [14.9, 0.399, 22.1, 0.39, 5.7], "200 to 300": [14.1, 0.429, 20.8, 0.45, 4.9], "300 to 400": [13.5, 0.425, 17.6, 0.44, 9.4], "400 to 500": [9.3, 0.301, 7.5, 0.39, 7.7], "500 to 600": [7.3, 0.213, 3.5, 0.28, 8.1], "600 to 700": [9.1, 0.213, 3.5, 0.26, 17.6], "700 to 800": [8.1, 0.162, 1.9, 0.19, 21.0], "800 to 900": [8.5, 0.184, 1.8, 0.16, 18.4], "900 to 1000": [3.0, 0.152, 0.4, 0.07, 4.8], "1000 to 1100": [0.1, 0.019, 0.0, 0.02, 0.3]}}, "dielectric_response": {"method": "Perturbation theory in r²SCAN+rVV10 by our DFT code, on a shifted 2×2×2 mesh, with the ions' part from the harmonic modes at Γ. One soft mode can dominate that part in a cell, so these are medians over every cell.", "known_error": "These weren't themselves checked against measurements. In 356 oxide cells both constants were a median 2% above those of a method in VASP, whose static constant erred by about 25% against measured oxides. That one was 1.6 to 1.8 times too high for five of nine films with much La or Zr, and only 0.4 to 0.6 of the four highest measured constants, those of Nb₂O₅, SrTa₂O₆, LaLuO₃ and a bismuth borate.", "electronic_dielectric_constant": 2.88, "static_dielectric_constant": 11.7, "mean_born_charges_e": {"Al": 2.53, "Ba": 2.61, "O": -1.91}}, "run_times": ["r²SCAN+rVV10 relaxation, perturbation theory with a field and Allen–Feldman sums in our DFT code, 6 runs (98 to 103 atoms): 395 to 610 s each on 16 vCPUs (AMD EPYC)."]}